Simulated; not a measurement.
{"material": "amorphous SiO₂/largely crystalline HfO₂ with an oxide layer of 50% C and 50% Sr", "family": "dipole layers between amorphous silica and largely crystalline hafnia", "design": {"dopant": "C", "codopant": "Sr", "share": 50}, "added_cations_1e14_per_cm2": {"C": 3.63, "Sr": 3.63}, "method": "Learned potentials made this structure. NEP89 quenched the two films, and PET-MAD relaxed them, and then, with every mass set to 25 u, melted the middle of the stack at 5000 K, held it at 3200 K for 4.5 ps, cooled it to 1400 K in 9 ps and then to 100 K, and relaxed it. r²SCAN at 500 eV (PAW, Γ point, dipole correction) then relaxed it for up to 12 steps, towards 0.12 eV/Å. Atoms tagged 0 stayed where the potentials put them, and those tagged 2 moved as one body. The undoped stacks' and crystalline oxides' values were calculated beforehand in the DFT code, with the same PAW files. A threshold shift is the vacuum step of a blank, which is the same stack with a layer of HfO₂, less this stack's. In trials with C alone, no chain of bonds joined the silica to the hafnia in 12 of 16 cells. The shift of such a cell is that of two separate faces with the oxide between them, and not of a bonded gate stack. About half of the carbon was free CO₂.", "check_against_measurements": "This method missed its check: for six elements, differences between mean shifts were 0.32 V off, where 0.25 was allowed and predicting no change gives 0.44. That supports a large change's direction, and not its size. The other quantities are unchecked. No measured shift was compared for C. Measured with Sr alone, in other stacks: the most negative of five caps of unknown dose (Kirsch et al., Applied Physics Letters, 2008), whose shifts were 0.25 to 0.6 V in size (Sivasubramani et al., VLSI Symposium 2007).", "limits": "There is no silicon channel, gate metal or fixed charge, and the layer was put at the interface by hand. The potentials have no explicit long-range electrostatics. PET-MAD's energies favour large dipoles more than r²SCAN's do, so it probably exaggerates differences between layers. The slab's free faces can set its gap. The melt's height is fixed by an assumed volume for each oxide, which the added thickness mostly repeats.", "note": "This is one small glass. Its step scatters from glass to glass by 0.6 to 1.2 V, depending on the layer, so only the mean of many is a prediction. A state's shares are as the DFT code divides it among the atoms, and another division would give other shares.", "zero_of_the_shifts": "The blank only adds HfO₂ to HfO₂, which should shift nothing, yet its vacuum step lies 0.26 ± 0.05 V from that of the stack with no layer, for an unknown cause. So the zero of these shifts is unsure by about that much, and those from the blank were mostly more negative than the measured ones.", "threshold_shift_of_all_cells_V": {"mean": -0.908, "standard_error": 0.102, "cells": 125, "mean_from_the_stack_with_no_layer": -0.639}, "r2SCAN": {"vacuum_step_hafnia_less_silica_eV": -1.035, "slab_gap_eV": 4.216, "highest_filled_state_shares": {"Si": 0.0, "O": 0.94, "Hf": 0.05, "Sr": 0.01, "C": 0.0}, "lowest_empty_state_shares": {"Si": 0.0, "O": 0.39, "Hf": 0.61, "Sr": 0.0, "C": 0.0}, "threshold_shift_V": -0.438, "largest_force_left_eV_per_angstrom": 0.613, "dopants": {"C": {"effective_coordination_number": 2.7, "oxygen_bond_angstrom": 1.251, "share_of_its_oxygens_on_Si": 0.0, "share_of_its_oxygens_on_Hf": 0.55}, "Sr": {"effective_coordination_number": 5.49, "oxygen_bond_angstrom": 2.558, "share_of_its_oxygens_on_Si": 0.21, "share_of_its_oxygens_on_Hf": 0.58}}, "Si_O_Si_bridges": 47, "oxygens_on_one_Si": 2, "O_O_bonds": 0}, "structure_from_the_learned_potentials": {"cell_angstrom": [10.5, 10.5, 30.0], "elements": "Si Si O O O O O Si O O Si O O O Si O O O Si O O Si Si O O O O Si O O O O Si O Si O Si O Si O O O O O Si O Si Si Si O O Si Si O O O O O O Si O O O O O Si O Si Si O Si O O O O Hf O Hf Hf Hf O O O O O O Hf Hf Hf O O O Hf Hf Hf O O O O O Hf O O O O Hf Hf O O Hf O Hf O O O Hf Hf O O O Hf Hf O O Hf O Hf Hf O Hf O Hf O O O O O O O O O O O O Sr C C Sr O C O Sr O O O O O O C O O O O Sr", "tags": "00011101010000001100100100011011000111101101111110000000010110110001011022212212211211211212211211212222111122221212121212111122212211111111222211111111111111111111", "positions_angstrom": [[7.484, 8.54, 6.311], [7.099, 0.85, 6.299], [1.597, 6.34, 5.968], [5.3, 0.482, 12.193], [5.341, 4.328, 12.229], [8.327, 9.401, 11.703], [4.735, 9.194, 8.977], [1.988, 8.981, 11.756], [6.748, 2.186, 5.433], [9.903, 0.942, 11.359], [2.865, 2.581, 6.436], [6.34, 3.605, 7.543], [8.898, 7.745, 6.357], [1.711, 3.65, 5.999], [1.023, 4.974, 6.61], [5.766, 0.5, 7.199], [2.758, 5.008, 12.596], [8.12, 4.454, 11.994], [5.43, 6.338, 6.074], [4.28, 2.982, 5.796], [6.706, 2.393, 11.157], [6.027, 9.98, 8.449], [9.657, 0.68, 8.129], [0.024, 3.315, 11.409], [5.428, 6.012, 7.689], [2.886, 7.628, 7.925], [1.308, 4.886, 8.212], [3.763, 3.859, 12.027], [1.612, 6.198, 10.448], [9.919, 5.189, 6.418], [6.627, 0.238, 9.757], [0.125, 5.629, 12.521], [6.574, 5.019, 8.326], [10.076, 2.051, 8.924], [5.82, 3.424, 6.002], [1.776, 1.754, 10.24], [5.733, 1.133, 10.75], [3.542, 2.384, 12.694], [1.654, 6.102, 12.08], [6.456, 7.503, 5.645], [4.381, 1.437, 9.949], [9.722, 5.263, 10.052], [7.07, 8.876, 7.859], [2.082, 7.576, 12.626], [6.675, 4.023, 11.33], [6.505, 4.772, 9.911], [9.688, 4.687, 11.556], [3.861, 0.777, 13.06], [9.578, 9.87, 10.896], [3.097, 2.569, 8.035], [2.08, 8.963, 5.839], [1.762, 10.338, 6.67], [2.645, 7.499, 6.321], [8.332, 1.097, 7.319], [2.472, 10.2, 8.113], [7.482, 9.965, 5.499], [10.321, 6.966, 8.369], [2.726, 8.732, 10.357], [4.007, 6.961, 5.631], [0.546, 5.846, 9.292], [2.677, 10.263, 12.488], [2.395, 1.121, 5.915], [9.532, 10.003, 9.252], [3.462, 3.768, 10.425], [0.201, 0.15, 6.999], [9.241, 6.435, 7.248], [7.943, 5.784, 7.939], [0.193, 2.029, 10.452], [3.154, 8.936, 8.847], [0.432, 9.114, 11.398], [3.126, 2.397, 9.618], [5.884, 4.93, 5.347], [5.536, 4.167, 22.637], [5.538, 7.668, 22.63], [8.064, 0.674, 22.831], [10.444, 7.772, 20.463], [8.061, 7.672, 22.828], [4.28, 0.667, 24.214], [5.557, 0.49, 20.471], [9.529, 4.17, 24.226], [2.81, 7.664, 22.821], [3.785, 7.131, 19.787], [6.517, 4.243, 18.975], [0.289, 0.68, 22.633], [9.345, 9.78, 17.457], [1.336, 7.709, 19.012], [4.281, 4.165, 24.22], [7.919, 5.9, 19.511], [2.326, 5.844, 19.136], [5.57, 2.419, 24.594], [1.224, 4.146, 18.934], [0.285, 4.168, 22.643], [9.53, 7.671, 24.215], [7.761, 9.202, 18.907], [10.473, 4.124, 20.517], [3.13, 2.413, 24.649], [4.135, 9.501, 21.022], [3.772, 4.412, 19.316], [0.321, 9.422, 24.577], [6.651, 2.46, 20.943], [1.698, 9.418, 23.11], [0.288, 7.666, 22.632], [2.814, 0.671, 22.824], [3.131, 9.415, 24.635], [9.336, 5.929, 20.938], [0.052, 0.76, 20.519], [5.279, 3.933, 20.538], [1.416, 2.446, 21.004], [8.38, 5.926, 24.648], [9.533, 0.672, 24.218], [5.54, 0.678, 22.635], [1.694, 2.418, 23.123], [1.384, 5.87, 20.962], [5.569, 9.419, 24.582], [5.389, 9.546, 18.979], [6.946, 5.92, 23.119], [2.921, 9.076, 19.42], [8.061, 4.171, 22.84], [1.41, 9.494, 20.882], [3.131, 5.92, 24.646], [5.456, 7.86, 20.524], [6.948, 9.422, 23.118], [0.656, 1.352, 18.751], [7.272, 0.701, 19.183], [7.854, 2.631, 19.014], [9.057, 4.317, 18.954], [4.278, 7.665, 24.209], [1.693, 5.915, 23.122], [8.382, 9.421, 24.646], [2.512, 2.366, 18.952], [0.32, 5.922, 24.594], [6.946, 2.422, 23.125], [6.412, 5.879, 20.992], [7.295, 9.601, 16.748], [6.88, 9.33, 21.016], [2.876, 0.254, 18.426], [6.652, 7.416, 18.937], [7.423, 2.111, 15.118], [9.406, 9.594, 20.252], [4.809, 6.849, 16.264], [8.382, 2.42, 24.653], [5.569, 5.919, 24.586], [0.322, 2.417, 24.597], [2.81, 4.167, 22.837], [4.856, 0.132, 16.778], [7.481, 2.209, 16.358], [8.534, 9.847, 16.441], [7.788, 0.507, 13.286], [0.929, 8.454, 15.617], [0.142, 7.6, 15.706], [2.905, 6.202, 17.172], [0.955, 0.447, 16.615], [3.045, 2.586, 17.124], [3.484, 8.382, 17.244], [4.084, 0.544, 14.592], [4.297, 2.061, 20.07], [9.867, 6.752, 15.791], [8.96, 10.119, 15.292], [3.776, 7.184, 16.871], [8.589, 2.18, 17.046], [9.077, 7.483, 18.956], [9.284, 2.357, 20.528], [6.399, 2.372, 17.094], [4.674, 4.285, 16.836]]}, "structure_after_r2SCAN": {"cell_angstrom": [10.5, 10.5, 30.0], "elements": "Si Si O O O O O Si O O Si O O O Si O O O Si O O Si Si O O O O Si O O O O Si O Si O Si O Si O O O O O Si O Si Si Si O O Si Si O O O O O O Si O O O O O Si O Si Si O Si O O O O Hf O Hf Hf Hf O O O O O O Hf Hf Hf O O O Hf Hf Hf O O O O O Hf O O O O Hf Hf O O Hf O Hf O O O Hf Hf O O O Hf Hf O O Hf O Hf Hf O Hf O Hf O O O O O O O O O O O O Sr C C Sr O C O Sr O O O O O O C O O O O Sr", "tags": "00011101010000001100100100011011000111101101111110000000010110110001011022212212211211211212211211212222111122221212121212111122212211111111222211111111111111111111", "positions_angstrom": [[7.484, 8.54, 6.311], [7.099, 0.85, 6.299], [1.597, 6.34, 5.968], [5.242, 0.494, 12.2], [5.296, 4.352, 12.22], [8.315, 9.317, 11.622], [4.735, 9.194, 8.977], [1.958, 8.968, 11.721], [6.748, 2.186, 5.433], [9.896, 0.877, 11.32], [2.865, 2.581, 6.436], [6.34, 3.605, 7.543], [8.898, 7.745, 6.357], [1.711, 3.65, 5.999], [1.023, 4.974, 6.61], [5.766, 0.5, 7.199], [2.714, 5.027, 12.581], [8.069, 4.499, 11.977], [5.43, 6.338, 6.074], [4.28, 2.982, 5.796], [6.659, 2.411, 11.152], [6.027, 9.98, 8.449], [9.657, 0.68, 8.129], [-0.068, 3.272, 11.444], [5.428, 6.012, 7.689], [2.886, 7.628, 7.925], [1.308, 4.886, 8.212], [3.721, 3.901, 11.982], [1.58, 6.204, 10.451], [9.919, 5.189, 6.418], [6.603, 0.25, 9.763], [0.079, 5.624, 12.505], [6.574, 5.019, 8.326], [10.076, 2.051, 8.924], [5.82, 3.424, 6.002], [1.754, 1.793, 10.25], [5.705, 1.142, 10.758], [3.462, 2.414, 12.598], [1.598, 6.114, 12.079], [6.456, 7.503, 5.645], [4.35, 1.451, 9.964], [9.723, 5.208, 10.03], [7.07, 8.876, 7.859], [2.023, 7.588, 12.631], [6.637, 4.037, 11.327], [6.469, 4.772, 9.903], [9.641, 4.673, 11.551], [3.777, 0.82, 12.974], [9.562, 9.818, 10.834], [3.097, 2.569, 8.035], [2.08, 8.963, 5.839], [1.762, 10.338, 6.67], [2.645, 7.499, 6.321], [8.332, 1.097, 7.319], [2.472, 10.2, 8.113], [7.482, 9.965, 5.499], [10.321, 6.966, 8.369], [2.759, 8.696, 10.362], [4.007, 6.961, 5.631], [0.532, 5.834, 9.289], [2.606, 10.292, 12.422], [2.395, 1.121, 5.915], [9.5, 9.976, 9.201], [3.438, 3.816, 10.38], [0.201, 0.15, 6.999], [9.241, 6.435, 7.248], [7.943, 5.784, 7.939], [0.162, 2.014, 10.463], [3.154, 8.936, 8.847], [0.423, 9.06, 11.289], [3.106, 2.419, 9.617], [5.884, 4.93, 5.347], [6.196, 4.775, 22.076], [6.198, 8.276, 22.069], [8.723, 1.282, 22.27], [11.105, 8.39, 19.908], [8.72, 8.28, 22.267], [4.939, 1.276, 23.653], [6.276, 1.12, 19.91], [10.189, 4.778, 23.665], [3.469, 8.272, 22.26], [4.45, 7.762, 19.263], [7.206, 4.867, 18.401], [0.949, 1.288, 22.071], [10.074, 10.438, 16.967], [1.987, 8.302, 18.454], [4.941, 4.774, 23.658], [8.614, 6.515, 18.944], [3.009, 6.463, 18.592], [6.229, 3.028, 24.033], [1.92, 4.761, 18.368], [0.945, 4.776, 22.082], [10.189, 8.279, 23.654], [8.438, 9.831, 18.345], [11.163, 4.732, 19.947], [3.79, 3.022, 24.087], [4.846, 10.128, 20.407], [4.46, 5.045, 18.806], [0.981, 10.03, 24.016], [7.352, 3.077, 20.38], [2.358, 10.026, 22.548], [0.947, 8.274, 22.071], [3.473, 1.279, 22.262], [3.79, 10.024, 24.074], [10.016, 6.537, 20.37], [0.738, 1.377, 19.938], [5.987, 4.552, 19.987], [2.099, 3.06, 20.439], [9.04, 6.534, 24.086], [10.193, 1.28, 23.656], [6.2, 1.286, 22.074], [2.353, 3.026, 22.561], [2.063, 6.475, 20.404], [6.229, 10.027, 24.02], [6.189, 10.187, 18.394], [7.605, 6.528, 22.558], [3.558, 9.682, 18.888], [8.721, 4.779, 22.279], [2.079, 10.092, 20.334], [3.791, 6.529, 24.084], [6.147, 8.474, 19.952], [7.608, 10.03, 22.557], [1.377, 1.951, 18.174], [8.007, 1.336, 18.617], [8.549, 3.263, 18.419], [9.757, 4.933, 18.373], [4.938, 8.273, 23.648], [2.353, 6.523, 22.561], [9.042, 10.029, 24.085], [3.226, 2.99, 18.412], [0.98, 6.53, 24.032], [7.605, 3.03, 22.563], [7.103, 6.488, 20.429], [8.088, 10.194, 16.073], [7.568, 9.941, 20.464], [3.605, 0.892, 17.961], [7.332, 8.015, 18.365], [7.91, 2.463, 14.587], [10.083, 10.212, 19.708], [5.479, 7.576, 15.639], [9.041, 3.028, 24.092], [6.229, 6.527, 24.025], [0.981, 3.026, 24.035], [3.47, 4.775, 22.276], [5.441, 0.866, 16.349], [8.062, 2.74, 15.789], [9.36, 10.452, 15.896], [7.906, 0.36, 13.28], [1.699, 8.965, 15.358], [1.04, 8.014, 15.496], [3.653, 6.847, 16.646], [1.733, 1.069, 15.962], [3.863, 3.214, 16.616], [4.204, 9.027, 16.788], [3.874, 0.693, 14.536], [5.014, 2.688, 19.517], [10.881, 7.07, 15.607], [9.863, 10.688, 14.77], [4.485, 7.86, 16.331], [9.199, 2.802, 16.403], [9.755, 8.108, 18.396], [9.978, 2.968, 19.93], [7.029, 2.989, 16.56], [5.424, 5.0, 16.362]]}, "run_times": ["melt and quench of 2 cells with the learned potential PET-MAD, 64 runs (164 atoms): 3,120 to 6,365 s each on 4 vCPUs (AMD EPYC, Intel Xeon).", "r²SCAN relaxation, 126 runs (164 atoms): 110 to 1,113 s each on 16 vCPUs (AMD EPYC, Intel Xeon).", "HSE06 single point, 4 runs (164 atoms): 417 to 576 s each on 16 vCPUs (AMD EPYC)."]}